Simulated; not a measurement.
{"material": "R-3m Y₂C(0001) on Cmcm YGe₃(001)", "family": "joints between two conductors", "design": {"substrate": "YGe3", "film": "Y2C", "fit": 1}, "method": "One abrupt interface between two stoichiometric slabs in vacuum, at 0 K, with the film strained to the substrate. Indices are on the axes of each space group's standard setting. Each crystal was relaxed beforehand in r²SCAN+rVV10 in VASP. The learned potential PET-MAD ranked its faces and endings, and with D3 chose the arrangement, and but for magnetic metals and some other magnets set the film's thinning and inner displacements and each slab's far face, which DFT holds as they are. r²SCAN+rVV10 in our DFT code (PAW, 480 eV, dipole correction) relaxed up to 6 Å on each side of the interface, and the same atoms of each slab alone, for up to three pairs of endings. The values are those of the pair with the highest work of separation less the cost of its two cuts, which is the potential's less what the bare slabs gain in DFT.", "check_against_measurements": {"summary": "The works were compared with published values for 30 pairs. The 6 pairs of solid elements, whose values rest on estimated surface energies, were 0.27 J/m² off (root mean square), but the 24 of a metal on a carbide, nitride or boride, mostly measured as liquid drops and then raised by 28% (the median by which the solid metals' calculated surface energies exceed their liquids' measured surface tensions), were 1.3 J/m² too high on average, and their differences hardly beat predicting none (1.15 against 1.26 J/m²). The work functions of 41 faces, nearly all of elements, were 0.31 eV off, and 0.11 eV too low on average. Works between other compounds, and the distance, are unchecked. About a fifth of the library was added after this comparison: most of its magnets, ordered alloys and semimetals, every crystal of over 24 atoms, and those with Pr, Nd or a noble gas.", "properties": {"work of separation": {"bar": "missed, with an error in a change of 1.18 J/m², against a bar of 0.45 and 1.44 for predicting no change", "least_change_taken_as_resolved": "1.45 J/m²"}, "contact potential": {"bar": "missed, with an error in a change of 0.41 eV, against a bar of 0.30 and 0.82 for predicting no change", "least_change_taken_as_resolved": "0.45 eV"}}}, "warnings": ["Nothing tests how far the two crystals would react in time, or whether this interface could be grown. Other faces, endings or oxygen contents can give very different values."], "substrate": {"formula": "YGe3", "space_group": "Cmcm", "lattice_lengths_A": [3.998, 21.045, 3.886], "face": "(001)", "cells_in_the_ending": 1, "outer_planes_before_relaxing": "YGe₃, YGe₃ at 1.9 Å", "on_the_relaxed_bare_face": "each element's outermost atom lies at a depth of 0.0 Å for Ge and 0.1 Å for Y", "bare_work_function_eV": 4.13}, "film": {"formula": "Y2C", "space_group": "R-3m", "lattice_lengths_A": [3.61, 3.61, 18.305], "face": "(0001)", "cells_in_the_ending": 1, "outer_planes_before_relaxing": "Y, C at 1.3 Å, Y at 2.7 Å", "on_the_relaxed_bare_face": "each element's outermost atom lies at a depth of 0.0 Å for Y and 1.3 Å for C", "note": "The lattice lengths are the unstrained crystal's, and the bare levels the strained film's.", "bare_work_function_eV": 4.15}, "fit": "12 cells of Y₂C(0001) on 3 of YGe₃(001), with [1-100] along [100], in 126.2 Å² and 144 atoms; the film is strained by −2.8% and −4.1% in the plane and +1.8% along its normal", "values": {"work_of_separation_J_per_m2": 2.31, "shortest_distance_across_A": 2.78, "contact_potential_eV": 0.03}, "standard_errors": {}, "definitions": {"work_of_separation_J_per_m2": "The energy to part the interface into two relaxed slabs, with the film still strained.", "shortest_distance_across_A": "The shortest distance between an atom of the substrate and one of the film.", "contact_potential_eV": "The film's work function less the substrate's, on the bare faces that join."}, "search": ["the learned potential PET-MAD, with D3's dispersion, relaxed 32 placings, and has a work of separation of 2.27 J/m² for this one", "YGe₃ ends, before relaxing and in one cell of its face, in YGe₃, YGe₃ at 1.9 Å", "Y₂C ends, before relaxing and in one cell of its face, in Y, C at 1.3 Å, Y at 2.7 Å"], "other_endings": [], "bonding": "shortest distance across 2.78 Å (Y–Ge, the film's atom first); contacts within 1.17 times their covalent radii and 0.7 Å of both atoms' shortest: Y–Ge 17.4 per nm² at 2.78–3.54 Å, Y–Y 4.0 per nm² at 3.22–3.77 Å", "structure": {"cell_A": [[-11.995, 0.0, 0.0], [-5.997, -10.523, 0.0], [0.0, 0.0, 34.56]], "symbols": "Y Ge Ge Ge Y Ge Ge Ge Y Ge Ge Ge Y Ge Ge Ge Y Ge Ge Ge Y Ge Ge Ge Y Ge Ge Ge Y Ge Ge Ge Y Ge Ge Ge Y Ge Ge Ge Y Ge Ge Ge Y Ge Ge Ge Y Ge Ge Ge Y Ge Ge Ge Y Ge Ge Ge Y Ge Ge Ge Y Ge Ge Ge Y Ge Ge Ge Y C Y Y C Y Y C Y Y C Y Y C Y Y C Y Y C Y Y C Y Y C Y Y C Y Y C Y Y C Y Y C Y Y C Y Y C Y Y C Y Y C Y Y C Y Y C Y Y C Y Y C Y Y C Y Y C Y Y C Y", "substrate_atoms": 72, "positions_from_the_learned_potential_A": [[-11.99, -1.66, 6.69], [-12.0, -9.98, 6.52], [-9.99, -3.86, 6.79], [-9.99, -6.26, 6.94], [-10.0, -8.76, 8.53], [-9.99, -0.71, 8.65], [-12.0, -6.53, 8.68], [-11.99, -4.05, 8.52], [-11.99, -1.76, 10.59], [-12.0, -9.73, 10.61], [-10.0, -4.0, 10.75], [-9.99, -6.47, 10.65], [-10.0, -8.76, 12.53], [-9.98, -0.9, 12.52], [-11.98, -6.45, 12.61], [-11.98, -3.99, 12.48], [-11.96, -1.75, 14.59], [-12.06, -9.79, 14.39], [-10.03, -3.99, 15.08], [-10.05, -6.44, 14.57], [-10.03, -8.83, 16.18], [-9.85, -0.47, 16.61], [-11.96, -6.52, 16.6], [-12.35, -3.99, 16.55], [-7.99, -1.66, 6.69], [-8.0, -9.98, 6.52], [-5.99, -3.86, 6.79], [-5.99, -6.26, 6.94], [-6.0, -8.76, 8.53], [-5.99, -0.71, 8.65], [-8.0, -6.53, 8.68], [-7.99, -4.05, 8.52], [-7.99, -1.76, 10.59], [-8.0, -9.73, 10.61], [-6.0, -4.0, 10.75], [-5.99, -6.47, 10.65], [-6.0, -8.77, 12.53], [-6.02, -0.88, 12.53], [-8.01, -6.5, 12.56], [-8.0, -4.04, 12.52], [-8.0, -1.82, 14.57], [-8.0, -9.9, 14.46], [-5.97, -4.01, 14.99], [-5.89, -6.46, 14.55], [-5.97, -8.86, 16.16], [-6.23, -0.4, 16.56], [-7.96, -6.76, 16.23], [-7.94, -4.32, 16.67], [-3.99, -1.66, 6.69], [-15.99, -9.98, 6.52], [-13.99, -3.86, 6.79], [-13.99, -6.26, 6.94], [-14.0, -8.76, 8.53], [-2.0, -0.71, 8.65], [-4.0, -6.53, 8.68], [-3.99, -4.05, 8.52], [-4.0, -1.76, 10.59], [-15.99, -9.73, 10.61], [-13.99, -4.0, 10.75], [-13.99, -6.47, 10.65], [-14.0, -8.73, 12.49], [-2.0, -0.89, 12.52], [-4.01, -6.47, 12.56], [-4.01, -4.01, 12.49], [-4.06, -1.72, 14.62], [-15.96, -9.85, 14.4], [-14.04, -3.9, 14.67], [-13.87, -6.33, 14.48], [-14.04, -8.59, 16.08], [-1.97, -0.58, 16.68], [-4.15, -6.55, 16.63], [-3.79, -4.03, 16.54], [-5.26, -0.99, 28.04], [-4.27, -2.74, 26.7], [-6.27, -2.74, 25.3], [-4.23, -2.71, 21.71], [-6.25, -2.68, 20.33], [-5.15, -0.92, 19.06], [-8.26, -9.76, 28.04], [-1.27, -0.99, 26.7], [-3.27, -0.99, 25.3], [-1.23, -0.97, 21.78], [-3.2, -0.93, 20.45], [-8.23, -9.63, 19.16], [-8.26, -6.25, 28.04], [-7.27, -8.0, 26.7], [-9.27, -8.0, 25.3], [-7.22, -7.93, 21.86], [-9.28, -7.92, 20.56], [-8.27, -6.21, 19.11], [-11.26, -0.99, 28.04], [-10.27, -2.74, 26.7], [-12.26, -2.74, 25.3], [-10.26, -2.68, 21.77], [-12.25, -2.72, 20.37], [-11.34, -0.94, 19.0], [-5.26, -8.0, 28.04], [-16.26, -9.76, 26.7], [-6.27, -9.76, 25.3], [-16.23, -9.71, 21.82], [-6.23, -9.7, 20.48], [-5.19, -7.93, 19.16], [-5.26, -4.5, 28.04], [-4.27, -6.25, 26.7], [-6.27, -6.25, 25.3], [-4.21, -6.16, 21.77], [-6.25, -6.2, 20.44], [-5.32, -4.49, 18.96], [-14.26, -9.76, 28.04], [-7.27, -0.99, 26.7], [-9.27, -0.99, 25.3], [-7.24, -0.98, 21.79], [-9.28, -0.92, 20.43], [-14.25, -9.77, 19.12], [-14.26, -6.25, 28.04], [-13.26, -8.0, 26.7], [-15.26, -8.0, 25.3], [-13.24, -7.95, 21.82], [-15.21, -7.94, 20.45], [-14.22, -6.15, 18.96], [-2.27, -2.74, 28.04], [-13.26, -4.5, 26.7], [-3.27, -4.5, 25.3], [-13.27, -4.43, 21.73], [-3.27, -4.44, 20.34], [-2.23, -2.7, 18.9], [-11.26, -8.0, 28.04], [-10.27, -9.76, 26.7], [-12.26, -9.76, 25.3], [-10.23, -9.73, 21.86], [-12.25, -9.75, 20.51], [-11.31, -7.96, 19.17], [-11.26, -4.5, 28.04], [-10.27, -6.25, 26.7], [-12.26, -6.25, 25.3], [-10.25, -6.16, 21.85], [-12.25, -6.19, 20.47], [-11.19, -4.49, 19.08], [-8.26, -2.74, 28.04], [-7.27, -4.5, 26.7], [-9.27, -4.5, 25.3], [-7.22, -4.42, 21.76], [-9.22, -4.4, 20.44], [-8.26, -2.61, 19.0]], "relaxed_positions_A": [[-11.99, -1.66, 6.69], [-12.0, -9.98, 6.52], [-9.99, -3.86, 6.79], [-9.99, -6.26, 6.94], [-10.0, -8.76, 8.53], [-9.99, -0.71, 8.65], [-12.0, -6.53, 8.68], [-11.99, -4.05, 8.52], [-11.99, -1.76, 10.59], [-12.0, -9.73, 10.61], [-10.0, -4.0, 10.75], [-9.99, -6.47, 10.65], [-10.0, -8.78, 12.53], [-9.98, -0.88, 12.53], [-11.98, -6.48, 12.58], [-11.99, -4.03, 12.48], [-11.97, -1.78, 14.58], [-12.05, -9.78, 14.41], [-10.03, -4.01, 15.12], [-10.05, -6.45, 14.56], [-10.0, -8.83, 16.2], [-9.87, -0.5, 16.62], [-11.96, -6.56, 16.59], [-12.37, -4.01, 16.58], [-7.99, -1.66, 6.69], [-8.0, -9.98, 6.52], [-5.99, -3.86, 6.79], [-5.99, -6.26, 6.94], [-6.0, -8.76, 8.53], [-5.99, -0.71, 8.65], [-8.0, -6.53, 8.68], [-7.99, -4.05, 8.52], [-7.99, -1.76, 10.59], [-8.0, -9.73, 10.61], [-6.0, -4.0, 10.75], [-5.99, -6.47, 10.65], [-6.0, -8.78, 12.51], [-6.02, -0.86, 12.54], [-8.02, -6.51, 12.58], [-7.98, -4.06, 12.51], [-8.0, -1.83, 14.57], [-8.0, -9.9, 14.46], [-5.99, -4.02, 14.98], [-5.9, -6.47, 14.55], [-5.99, -8.89, 16.17], [-6.23, -0.41, 16.6], [-7.95, -6.78, 16.23], [-7.93, -4.35, 16.69], [-3.99, -1.66, 6.69], [-15.99, -9.98, 6.52], [-13.99, -3.86, 6.79], [-13.99, -6.26, 6.94], [-14.0, -8.76, 8.53], [-2.0, -0.71, 8.65], [-4.0, -6.53, 8.68], [-3.99, -4.05, 8.52], [-4.0, -1.76, 10.59], [-15.99, -9.73, 10.61], [-13.99, -4.0, 10.75], [-13.99, -6.47, 10.65], [-14.0, -8.74, 12.49], [-2.0, -0.89, 12.52], [-4.02, -6.49, 12.53], [-4.0, -4.04, 12.49], [-4.05, -1.76, 14.6], [-15.96, -9.84, 14.41], [-14.04, -3.92, 14.68], [-13.86, -6.35, 14.52], [-14.05, -8.64, 16.12], [-1.98, -0.59, 16.71], [-4.16, -6.58, 16.58], [-3.78, -4.06, 16.55], [-5.22, -0.98, 27.98], [-4.22, -2.73, 26.63], [-6.22, -2.73, 25.24], [-4.23, -2.73, 21.72], [-6.25, -2.68, 20.33], [-5.14, -0.92, 19.1], [-8.21, -9.75, 27.98], [-1.22, -0.98, 26.63], [-3.22, -0.98, 25.24], [-1.22, -0.99, 21.78], [-3.2, -0.95, 20.46], [-8.23, -9.66, 19.19], [-8.21, -6.24, 27.98], [-7.22, -7.99, 26.63], [-9.22, -7.99, 25.24], [-7.22, -7.94, 21.86], [-9.28, -7.92, 20.55], [-8.26, -6.22, 19.13], [-11.21, -0.98, 27.98], [-10.22, -2.73, 26.63], [-12.22, -2.73, 25.24], [-10.25, -2.7, 21.77], [-12.24, -2.73, 20.37], [-11.32, -0.94, 19.03], [-5.22, -7.99, 27.98], [-16.21, -9.75, 26.63], [-6.22, -9.75, 25.24], [-16.23, -9.71, 21.83], [-6.24, -9.7, 20.48], [-5.17, -7.94, 19.15], [-5.22, -4.48, 27.98], [-4.22, -6.24, 26.63], [-6.22, -6.24, 25.24], [-4.22, -6.18, 21.75], [-6.25, -6.23, 20.44], [-5.31, -4.49, 18.95], [-14.21, -9.75, 27.98], [-7.22, -0.98, 26.63], [-9.22, -0.98, 25.24], [-7.24, -0.98, 21.8], [-9.28, -0.92, 20.44], [-14.24, -9.79, 19.13], [-14.21, -6.24, 27.98], [-13.22, -7.99, 26.63], [-15.21, -7.99, 25.24], [-13.25, -7.95, 21.82], [-15.21, -7.97, 20.44], [-14.21, -6.16, 18.94], [-2.22, -2.73, 27.98], [-13.22, -4.48, 26.63], [-3.22, -4.49, 25.24], [-13.27, -4.44, 21.72], [-3.27, -4.46, 20.34], [-2.23, -2.72, 18.9], [-11.21, -7.99, 27.98], [-10.22, -9.75, 26.63], [-12.22, -9.75, 25.24], [-10.23, -9.73, 21.87], [-12.24, -9.75, 20.51], [-11.31, -7.99, 19.18], [-11.21, -4.48, 27.98], [-10.22, -6.24, 26.63], [-12.22, -6.24, 25.24], [-10.24, -6.17, 21.85], [-12.24, -6.2, 20.46], [-11.18, -4.51, 19.08], [-8.21, -2.73, 27.98], [-7.22, -4.48, 26.63], [-9.22, -4.49, 25.24], [-7.21, -4.42, 21.76], [-9.21, -4.41, 20.44], [-8.26, -2.63, 19.02]], "largest_force_eV_per_A": 0.026}, "run_times": ["structure search with the learned potential PET-MAD and D3 (144 atoms): 119 s on 16 vCPUs (AMD EPYC).", "r²SCAN+rVV10 relaxation of a slab in our DFT code, 2 runs (72 to 144 atoms): 324 to 2,048 s each on 16 vCPUs (Intel Xeon).", "r²SCAN+rVV10 single point of a slab in our DFT code (144 atoms): 798 s on 60 vCPUs (Intel Xeon).", "r²SCAN+rVV10 relaxation of a slab in our DFT code (72 atoms): 78 s on 16 vCPUs (Intel Xeon).", "r²SCAN+rVV10 single point of a slab in our DFT code (72 atoms): 140 s on 16 vCPUs (Intel Xeon).", "r²SCAN+rVV10 single point of a slab in our DFT code (72 atoms): 258 s on 16 vCPUs (Intel Xeon)."]}